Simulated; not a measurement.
{"formula": "CaLaAg4Si4", "space_group": "P4/mmm", "property": "electric field gradients and quadrupole couplings", "method": {"name": "r²SCAN", "program": "dft", "known_error": "In our tests on 74 crystals, 83 quadrupole couplings of various elements lay typically 10% from the measured ones, and within 25% four times in five, though small ones can be far off."}, "notes": ["The gradients are for atoms at rest. Vzz is the tensor's principal value of largest size. A coupling is the size of eQVzz/h, for the isotope's tabulated quadrupole moment Q (Stone, IAEA, INDC(NDS)-0833, 2021). A site's number counts its element's sites in the structure's order."], "caution": "Some of these results are doubtful; see the notes after them.", "values": {"sites": {"Ca": {"Vzz_1e21_V_per_m2": 0.42, "asymmetry": 0.0, "isotope": "43Ca", "quadrupole_coupling_size_MHz": 0.419, "highest_NQR_line_MHz": 0.09}, "La": {"Vzz_1e21_V_per_m2": 6.1, "asymmetry": 0.0, "Vzz_axis": "along c", "isotope": "139La", "quadrupole_coupling_size_MHz": 30.4, "highest_NQR_line_MHz": 6.51}, "Ag": {"Vzz_1e21_V_per_m2": -2.95, "asymmetry": 0.56}, "Si1": {"Vzz_1e21_V_per_m2": 0.69, "asymmetry": 0.0}, "Si2": {"Vzz_1e21_V_per_m2": -0.18, "asymmetry": 0.0}}}, "structure": {"cell": {"a": 4.279, "c": 10.598}, "sites": [["Ca", "1a", 0, 0, 0], ["La", "1d", 0.5, 0.5, 0.5], ["Ag", "4i", 0, 0.5, 0.2454], ["Si", "2g", 0, 0, 0.3902], ["Si", "2h", 0.5, 0.5, 0.1083]], "relaxed_in": "r²SCAN", "starting_structure": "a calculated one, made by putting other elements into a structure from the Materials Project or the Crystallography Open Database and relaxing it with the learned potential PET-OMat"}, "ground_state": {"method": "r²SCAN", "program": "dft", "energy_above_hull_meV_per_atom": 2, "magnetic_order": "none"}, "notes_on_the_results": {"notes": ["At Ca, Ag, Si1 and Si2, a coarser mesh of k-points may change the gradient by up to a quarter, or by 0.04 × 10²¹ V/m² where it is small."]}, "run_times": {"this_property": ["r²SCAN single point with electric field gradients (10 atoms, 2,000 k-points): 14 s on 16 vCPUs (AMD EPYC).", "r²SCAN single point with electric field gradients (10 atoms, 968 k-points): 26 s on 4 vCPUs (AMD EPYC).", "Together these used 5.5 vCPU-minutes."]}}